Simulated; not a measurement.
{"formula": "Li3V5O8", "space_group": "C2/m", "property": "magnetic ground state among collinear orders", "method": {"name": "r²SCAN+U (U = 1 eV on V)", "program": "dft", "known_error": "On oxides and halides with a U in our tests, it told rightly whether a magnet has a net moment or is an antiferromagnet in 158 of 184, missed measured ordered moments by 0.3 μB on average, and gave an order to 10 of 11 that really have none. Its competing phases and elements may have used any of our builds. Put on one zero, their energies agreed within 0.13 meV per atom in nine of ten, but about one magnetic run in fifty ended in another state."}, "notes": ["The moments are spins alone, and a site's is that within a sphere whose radius is about 0.4 of its atom's shortest bond.", "A label such as V2 counts that element's sites, in the structure's order.", "In our tests on oxides, the gap in r²SCAN with a U missed measured ones by 0.5 eV on average, and was about as often too wide as too narrow.", "With a U, an order of the d orbitals can distort a crystal far more than it really does."], "caution": "Some of these results are doubtful; see the notes after them.", "values": {"magnetic_order": "ferrimagnetic", "kind_of_order_is_decided_in_this_method": false, "net_moment_μB_per_formula_unit": 2.0, "magnetisation_T": 0.16, "site_moments_μB": {"V2": -1.96, "V1": 2.04, "V3": -1.62, "V4": 1.55}, "list_of_orders": [{"order": "the ground state's order (spins opposed in 1/3 of the V–V pairs at 2.98 Å, 2/3 at 2.99 Å and all at 4.22 Å)", "energy_meV_per_magnetic_atom": -103}, {"order": "spins opposed in 2/3 of the V–V pairs at 2.98 Å, half at 2.99 Å and all at 4.22 Å", "energy_meV_per_magnetic_atom": -98}, {"order": "spins opposed in none of the V–V pairs at 2.98 Å, half at 2.99 Å and all at 4.22 Å", "energy_meV_per_magnetic_atom": -82}, {"order": "spins opposed in half of the V–V pairs at 2.98 Å, half at 2.99 Å and half at 4.22 Å", "energy_meV_per_magnetic_atom": -77}, {"order": "parallel spins", "energy_meV_per_magnetic_atom": 0}]}, "structure": {"cell": {"a": 10.239, "b": 5.868, "c": 5.939, "beta": 124.48}, "sites": [["Li", "2a", 0, 0, 0], ["Li", "4e", 0.25, 0.25, 0], ["V", "2b", 0, 0.5, 0], ["V", "2c", 0, 0, 0.5], ["V", "2d", 0, 0.5, 0.5], ["V", "4f", 0.25, 0.25, 0.5], ["O", "4i", 0.2509, 0, 0.7363], ["O", "4i", 0.2525, 0, 0.2667], ["O", "8j", 0.0043, 0.2548, 0.2606]], "relaxed_in": "r²SCAN+U (U = 1 eV on V)", "starting_structure": "a calculated one from the Materials Project"}, "ground_state": {"method": "r²SCAN+U", "program": "dft", "energy_above_hull_meV_per_atom": 6}, "notes_on_the_results": {"notes": ["By their coarse meshes of k-points, the list's energies can be several meV off.", "The crystal's structure is within 0.1 Å of space group R-3m.", "The crystal's relaxation began in space group R-3m with 16 atoms in the primitive cell, and didn't keep that symmetry.", "The magnetic order is undecided, since the lowest states are too close to rank with confidence. One of them has a net moment of 2.9 μB per formula unit, and the values are for another. Spins are parallel out to 2.93 Å, and opposed in all of the V2–V4 pairs at 2.95 Å and in all of the V3–V4 pairs at 2.95 Å. The pairs that O bridges at over 140° are V–O–V at 4.17 Å (177°) and 4.22 Å (175°), all opposed.", "This is the lowest state found from 11 collinear starts. The list's distances and energies, per V, are from rougher runs with fewer k-points, on the structure relaxed from parallel spins. With the two compared states relaxed and with the full k-points, this state lies 126 meV per V below parallel spins. The list leaves out further states, from −76 up.", "The electrons with a U may settle in several states, and this is the lowest that a search found in this cell. The orbitals with a U have less symmetry than the starting structure, and the atoms were free to follow."]}}